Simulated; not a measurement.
{"formula": "Ti3WN4", "space_group": "Pm-3m", "property": "dilute substitutional solute", "of": {"solute": "Ge"}, "method": {"name": "r²SCAN supercell, relaxed in a fixed cell and corrected for its strain", "program": "dft", "known_error": "In pure non-magnetic metals, plain r²SCAN missed 22 measured heats of solution by 0.13 eV on average and up to 0.5, 32 changes of volume by 0.6 Å³ and up to 3.8, with transition metals' the worst, and 18 bindings with a vacancy by 0.07 eV and up to 0.2, and all three heats at saturation were 0.3 to 0.7 eV too high; no compound was checked."}, "notes": ["One atom of Ge took the place of one of W or Ti or N in a supercell of 72 atoms that repeats every 9.5 Å, and the atoms were relaxed in the fixed cell. Each of four unlike sites was calculated.", "No site between the atoms was calculated. Each relaxation kept its starting symmetry, so a lower form with less would have been missed. Zero-point motion and the entropy of vibrations are left out.", "An element's sites are numbered in the order in which the structure lists them.", "The values leave out spin–orbit coupling."], "values": {"heat_of_solution_from_its_element_eV": null, "heat_of_solution_at_saturation_eV": null, "change_of_volume_Å3_per_solute_atom": null}, "structure": {"cell": {"a": 4.253}, "sites": [["Ti", "3c", 0, 0.5, 0.5], ["W", "1a", 0, 0, 0], ["N", "1b", 0.5, 0.5, 0.5], ["N", "3d", 0.5, 0, 0]], "relaxed_in": "r²SCAN", "starting_structure": "an ordered model of a disordered alloy, made by putting other elements into a structure from the Materials Project or the Crystallography Open Database and relaxing it with the learned potential PET-OMat"}, "ground_state": {"method": "r²SCAN", "program": "dft", "energy_above_hull_meV_per_atom": 138, "magnetic_order": "none"}, "notes_on_the_results": {"notes": ["With the Ge on W, a check fails. The crystal itself has a lower form, into which the defect lets it relax. With the atom put back, the supercell of 72 atoms relaxes to 6 meV per atom under the crystal, or 0.42 eV in all. There W has moved furthest, by 0.24 Å, and to within 0.1 Å the space group is R-3. In a metal, so small a gain may come from the sampling of k-points. With the Ge on Ti, a check fails. The crystal itself has a lower form, into which the defect lets it relax. With the atom put back, the supercell of 72 atoms relaxes to 4 meV per atom under the crystal, or 0.29 eV in all. There W has moved furthest, by 0.16 Å, and to within 0.1 Å the space group is P-1. In a metal, so small a gain may come from the sampling of k-points. So the numbers below are only as calculated, and none counts as a value.", "Its heat of solution on W is 1.65 eV, counted from Ge (space group Fd-3m). By these energies the host can't form from its gas at 1000 K and 1 bar, so that is in the growth that needs the least of it, with a chemical potential, counted from the element at 0 K, of 0.00 eV for W, in equilibrium with elemental W and solid TiN from the Materials Project. It would be 2.62 eV on Ti, 5.24 eV on N2 and 5.97 eV on N1. None of the compounds of Ge that were calculated would form first in that growth, so the heat at saturation is the same. The higher that is, the less dissolves. The host lies 138 meV per atom above its competing phases, which set the chemical potentials. Its own atoms' are on average that much higher, and one element's may be several times that, which would shift the heats.", "Relaxing moves the nearest atoms: 6 N by 0.10 Å inwards on average. By the cell's stress and the host's bulk modulus, each atom of Ge would shrink the crystal by 0.6 Å³, or 6% of a mean atom's volume. No moment was put on the solute.", "With the Ge on N2, a check fails. The crystal itself has a lower form, into which the defect lets it relax. With the atom put back, the supercell of 72 atoms relaxes to 4 meV per atom under the crystal, or 0.29 eV in all. There W has moved furthest, by 0.17 Å, and to within 0.1 Å the space group is P-1. In a metal, so small a gain may come from the sampling of k-points. With the Ge on N1, a check fails. The crystal itself has a lower form, into which the defect lets it relax. With the atom put back, the supercell of 72 atoms relaxes to 6 meV per atom under the crystal, or 0.42 eV in all. There W has moved furthest, by 0.24 Å, and to within 0.1 Å the space group is R-3. In a metal, so small a gain may come from the sampling of k-points. That bears on no value, but does on any figure above for that site or pair."]}, "run_times": {"this_property": ["Choice of a supercell: 2 s on 16 vCPUs (AMD EPYC).", "r²SCAN single point, 15 runs: from 19 s (8 atoms, 1,944 k-points) to 4.0 min (72 atoms, 6×6×6 k-mesh) on 16 vCPUs (AMD EPYC), summing to 22 min.", "r²SCAN relaxation in a fixed cell, 8 runs (72 atoms, 3×3×3 k-mesh): from 27 s (7 steps) to 1.8 min (13 steps) on 16 vCPUs, summing to 8.7 min.", "Together these used 8.2 vCPU-hours.", "Its runs, timed or not, include those on the perfect crystal, but not any shared ones behind its elements' energies and its competing phases."]}}